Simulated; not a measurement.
{"formula": "Ca2NiRh4B4", "space_group": "Fmmm", "property": "orbital make-up of the electronic states", "method": {"name": "r²SCAN, with Löwdin's projections of the states", "program": "our DFT code", "known_error": "In our tests on 61 crystals, our DFT code and VASP agreed within 0.05 eV on a centre and 1 point on a share nine times in ten, but another choice of orbitals often changes a share by 10 to 60% of itself, and typically moves a centre by 0.1 eV, or by 0.3 for an early metal's d and 0.7 for a metal's p."}, "notes": ["Our DFT code projects the states on free atoms' orbitals, made orthogonal by Löwdin's method, and our own script averages over energy, so counts and shares are approximate.", "A shell's centre is the mean energy of the middle 80% of its filled states, over all its element's atoms, and its marks are the means around their 10% and 90% points. Its count includes its share of the bonds, so a formally empty shell has one too.", "Energies are from the Fermi level, and states are counted down to −12 eV, or −17 for B 2p. A shell may have gaps between its marks, so its centre is a mean and needn't be a level. Weight in a distant band can pull a mark far out, and the centre too.", "Densities of states are of both spins, and are converged to about 5%, except beside narrow peaks and in dips. Those at the Fermi level are averaged over about 0.1 eV, so beside a steep edge they take in its tail.", "The rest of the states lies in shells that aren't named, such as most elements' outer s, or in no orbital, as between the atoms. Most metals' empty p shells aren't projected on, so their neighbours' counts and shares take in part of that weight.", "The empty d shell of Ca is projected on for the shares, and not for the counts.", "The d shell of Ca is wide enough to take in part of the neighbours' states, so its weight at the Fermi level can be too high."], "structure": {"cell": {"a": 5.484, "b": 9.314, "c": 11.225}, "sites": [["Ca", "8i", 0, 0, 0.3596], ["Ni", "4a", 0, 0, 0], ["Rh", "8e", 0.25, 0.25, 0], ["Rh", "8f", 0.25, 0.25, 0.25], ["B", "16m", 0, 0.1554, 0.1294]], "relaxed_in": "r²SCAN", "starting_structure": "a calculated one, made by putting other elements into a structure from the Materials Project or the Crystallography Open Database and relaxing it with the learned potential PET-OMat"}, "values": {"filled_shells": {"Ni 3d": {"electrons_per_atom": 8.8, "centre_eV": -2.53, "lower_mark_eV": -4.5, "upper_mark_eV": -1.4}, "Rh 4d": {"electrons_per_atom": 8.3, "centre_eV": -3.43, "lower_mark_eV": -6.2, "upper_mark_eV": -1.4}, "B 2p": {"electrons_per_atom": 2.5, "centre_eV": -3.94, "lower_mark_eV": -6.3, "upper_mark_eV": -0.9}}, "states_at_the_fermi_level_per_eV_per_atom": 0.1, "mean_states_per_eV_per_atom_in_ranges_from_the_fermi_level": {"−1.5 to 0 eV": 0.42, "−0.3 to 0 eV": 0.093, "0 to 0.3 eV": 0.19, "0 to 1.5 eV": 0.33}, "shares_at_the_fermi_level_percent": {"Rh 4d": 31, "B 2p": 30, "Ni 3d": 19, "Ca 3d": 8, "the rest": 11}, "states_at_the_fermi_level_per_eV_per_atom_of_its_element": {"Ca 3d": 0.047, "Ni 3d": 0.22, "Rh 4d": 0.088, "B 2p": 0.084}}, "ground_state": {"method": "r²SCAN", "program": "our DFT code", "energy_above_hull_meV_per_atom": 5, "magnetic_order": "none"}, "notes_on_the_results": {"notes": ["Within 1.5 eV of the Fermi level the density of states, per eV and atom and averaged over about 0.1 eV, is highest (1.01) at the lower end of that range. Within 1.5 eV of the Fermi level it is lowest (0.089) at −0.15 eV."]}, "run_times": {"this_property": ["Our DFT code, r²SCAN single point with density of states, 2 runs (11 atoms, 8×8×8 k-mesh, 15×15×15 k-mesh for the density of states): 33 to 35 s each on 16 vCPUs (AMD EPYC).", "Of these, the runs added for the analysis of the shells (methods run: r²SCAN) used 8.8 vCPU-minutes.", "Of these, the runs added for the analysis of the Fermi level (methods run: r²SCAN) used 9.3 vCPU-minutes.", "A calculation may also rest on runs that weren't added for it."]}}